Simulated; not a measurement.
{"series": "Exchange of hydroxide, oxide or water for C₄H₆O₆, to give W(VI) with 1 × L-tartrate, at a net charge of q", "what_changes": "the net charge q, by protons", "about": "These values are gathered from the members' own records, and the series may have further members that aren't given here. A pair of members is compared in the methods that have both. The methods disagree on it if two put it in opposite orders, each by more than any stated margin, and it's otherwise too close to tell if one is within that margin. Signs are counted likewise. A percentage is null where the mean size is within the margin. Agreement between methods doesn't show that they're right.", "quantities": [{"quantity": "log₁₀ K of exchange, with 12 outer waters", "methods_and_checks": ["Single points in def2-TZVPD and SMD water, with any CCSD(T) in a local approximation (DLPNO) and near its basis limit, on B3LYP-D4's structures and vibrations of the lowest forms that a learned potential proposed, at 25 °C. Any CCSD(T) has ωB97M-V's outer waters. All methods share their arrangements, which scatter by about 6 kJ/mol a solute, so small differences between members may be chance. We found too few measured constants of this sort to check it. As a rough guide, this is the check of our binding constants. Against 553 binding constants that were measured, or follow from measured constants, ωB97M-V's values with 12 outer waters were 2.5 powers of ten off on average (50% of their mean size), with a mean error of +1.8.", "The local approximation can err more for a metal's oxo ions than for other species. On seven such reactions it was within 0.04 eV of canonical CCSD(T) for four, and off by 1.0, 2.2 and 2.3 powers of ten for the rest, the last being for HMnO₄'s pKa with no outer waters, which it puts at −2.0 against the canonical −4.3 (about 50% off)."], "members": [{"member": "q = 0", "note": "[WO₂(OH)₂(H₂O)₂] + C₄H₆O₆ ⇌ [WO(C₄H₄O₆)(OH)₂(H₂O)] + 2 H₂O.", "ωB97M-V": 2.8, "PBE0-D3(BJ)": 4.0, "r²SCAN-D4": 3.3}, {"member": "q = −1", "note": "[WO₃(OH)]⁻ + C₄H₆O₆ ⇌ [WO₂(C₄H₄O₆)(OH)]⁻ + H₂O.", "ωB97M-V": 8.0, "PBE0-D3(BJ)": 5.2, "r²SCAN-D4": 7.5, "CCSD(T)": 7.1}, {"member": "q = −2", "note": "[WO₄]²⁻ + C₄H₆O₆ ⇌ [WO₂(C₄H₃O₆)(OH)(H₂O)]²⁻.", "ωB97M-V": 9.0, "PBE0-D3(BJ)": 6.2, "r²SCAN-D4": 6.9, "CCSD(T)": 7.8}]}, {"quantity": "log₁₀ K of exchange, with no outer waters", "methods_and_checks": ["Single points in def2-TZVPD and SMD water, with any CCSD(T) in a local approximation (DLPNO) and near its basis limit, on B3LYP-D4's structures and vibrations of the lowest forms that a learned potential proposed, at 25 °C. Each species' form was chosen by ωB97M-V, allowing for outer waters, and so needn't be its lowest without them, or in another method. We found too few measured constants of this sort to check it. As a rough guide, this is the check of our binding constants. Against 553 binding constants that were measured, or follow from measured constants, ωB97M-V's values with no outer waters were 9.3 powers of ten off on average (185% of their mean size), with a mean error of +9.3.", "The local approximation can err more for a metal's oxo ions than for other species. On seven such reactions it was within 0.04 eV of canonical CCSD(T) for four, and off by 1.0, 2.2 and 2.3 powers of ten for the rest, the last being for HMnO₄'s pKa with no outer waters, which it puts at −2.0 against the canonical −4.3 (about 50% off)."], "members": [{"member": "q = 0", "note": "[WO₂(OH)₂(H₂O)₂] + C₄H₆O₆ ⇌ [WO(C₄H₄O₆)(OH)₂(H₂O)] + 2 H₂O.", "ωB97M-V": 4.4, "PBE0-D3(BJ)": 5.0, "r²SCAN-D4": 5.0, "LC-ωPBE-D3(BJ)": 5.4}, {"member": "q = −1", "note": "[WO₃(OH)]⁻ + C₄H₆O₆ ⇌ [WO₂(C₄H₄O₆)(OH)]⁻ + H₂O.", "ωB97M-V": 7.0, "PBE0-D3(BJ)": 5.7, "r²SCAN-D4": 7.3, "LC-ωPBE-D3(BJ)": 7.4, "CCSD(T)": 6.0}, {"member": "q = −2", "note": "[WO₄]²⁻ + C₄H₆O₆ ⇌ [WO₂(C₄H₃O₆)(OH)(H₂O)]²⁻.", "ωB97M-V": 13.4, "PBE0-D3(BJ)": 12.4, "r²SCAN-D4": 14.4, "LC-ωPBE-D3(BJ)": 13.6, "CCSD(T)": 12.2}]}, {"quantity": "the product's shortest bond from the centre to that ligand, in Å", "methods_and_checks": ["B3LYP-D4 in C-PCM water, with no outer waters. Each species' form was chosen by ωB97M-V, allowing for outer waters, and so needn't be its lowest without them, or in another method."], "members": [{"member": "q = 0", "note": "In [WO(C₄H₄O₆)(OH)₂(H₂O)].", "B3LYP-D4": 1.935}, {"member": "q = −1", "note": "In [WO₂(C₄H₄O₆)(OH)]⁻.", "B3LYP-D4": 1.958}, {"member": "q = −2", "note": "In [WO₂(C₄H₃O₆)(OH)(H₂O)]²⁻.", "B3LYP-D4": 1.958}]}]}